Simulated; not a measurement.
{"formula": "RbAuThSe3", "space_group": "Cmcm", "property": "refractive index and optical absorption", "method": {"name": "r²SCAN+rVV10 by independent particles, moved to HSE06's gap, without excitons, local fields, phonons or spin–orbit coupling", "program": "dft", "known_error": "In our tests on 54 crystals with direct gaps over 1.2 eV, it missed the refractive index measured below the gap by 3% on average, while Abbe numbers were about a quarter too high, and absorption near the edge was often only half the measured."}, "notes": ["If p, d or f levels of Au form a band edge, spin–orbit coupling mixes them, which can shrink the spread between polarisations.", "The onsets share the error of HSE06's gap. In our tests on 150 semiconductors to which it gave 1 to 4 eV, HSE06 missed the measured gap by 0.3 eV on average, and was up to about 1 eV too narrow in ionic ones.", "The remaining notes are on the crystal's structure and ground state.", "The gap in r²SCAN+rVV10 is typically 20 to 30% too narrow, by our tests."], "caution": "Some of these results are doubtful; see the notes after them.", "structure": {"cell": {"a": 4.265, "b": 14.962, "c": 10.905}, "sites": [["Rb", "4c", 0, 0.2512, 0.25], ["Au", "4c", 0, 0.5397, 0.25], ["Th", "4a", 0, 0, 0], ["Se", "4c", 0, 0.9296, 0.25], ["Se", "8f", 0, 0.3693, 0.548]], "relaxed_in": "r²SCAN+rVV10", "starting_structure": "a calculated one from the Open Quantum Materials Database"}, "values": {"refractive_index_at_long_wavelengths": 2.53, "electronic_permittivity": 6.42, "refractive_index_at_589_nm": 2.75, "refractive_index_at_589_nm_by_polarisation": {"along a": 2.84, "along b": 2.56, "along c": 2.84}, "birefringence_at_long_wavelengths": 0.216, "birefringence_at_589_nm": 0.28, "abbe_number": null, "onset_of_direct_absorption_at_1_per_μm_eV": 2.62, "onset_above_band_gap_eV": 0.17, "onset_of_direct_absorption_at_10_per_μm_eV": 3.23, "direct_absorption_at_589_nm_per_μm": 0, "efficiency_of_an_ideal_solar_cell_0.5_μm_thick_by_direct_absorption_percent": 9.9}, "ground_state": {"method": "r²SCAN+rVV10", "program": "dft", "energy_above_hull_meV_per_atom": 0, "magnetic_order": "none"}, "notes_on_the_results": {"notes": ["Every transition is moved up by 0.51 eV, which makes the least direct gap 2.47 eV, as in HSE06. The band gap in HSE06 is 2.45 eV, and without phonons nothing is absorbed between the two.", "The transition across r²SCAN+rVV10's least direct gap, at Γ, is allowed: its Kane energy 2|p|²/m is 1.54 eV, as a mean over polarisations (4.6 along a, 0.00 along b and 0.00 along c).", "Some polarisation reaches 1 per μm at 2.50 eV, and at 2.99 eV all of them do, a spread of 0.49 eV. By axis, it is first reached at 2.50 eV along a, 2.82 eV along b and 2.99 eV along c.", "Up to 9 eV, the mean ε₂, smoothed by 0.1 eV, has peaks of 11 at 4.1 eV, 7.7 at 4.9 eV and 7.6 at 7.7 eV.", "The mean index rises by 0.2346 from 656 to 486 nm, for an Abbe number of 7.5, which doesn't count, since the crystal absorbs at or near those wavelengths.", "Sunlight (AM1.5G) offers 6.9 mA/cm² above the band gap of 2.45 eV, of which a film 500 nm thick on a mirror, with no reflection at its front, absorbs 5.0. With only the radiative loss of a perfect absorber with that gap, a film's efficiency would be 9.9%.", "Spin–orbit coupling, which is left out, narrows the least direct gap by 0.07 eV, and may move the onsets by as much."]}, "run_times": {"this_property": ["HSE06 single point with band energies (12 atoms, 48 k-points, bands at 2 k-points): 63 s on 16 vCPUs (Intel Xeon).", "r²SCAN+rVV10 single point with independent-particle optics (12 atoms, 81 k-points, 174 bands, k·p interpolation between the k-points): 3.5 min on 4 vCPUs (Intel Xeon).", "r²SCAN+rVV10 single point with independent-particle optics (12 atoms, 81 k-points, 1 k-point for the optics, 47 empty bands): 74 s on 4 vCPUs (Intel Xeon).", "Together these used 36 vCPU-minutes."]}}